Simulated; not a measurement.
{"material": "amorphous Zn₀.₈Ba₀.₂O₁ on 4H-SiC", "family": "amorphous insulators on GaN and silicon carbide", "design": {"channel": "4H-SiC", "host": "Zn", "guest": "Ba", "share": 0.2, "nitrogen": 0}, "what": "one cell of amorphous Zn₀.₈Ba₀.₂O₁", "formula": "Ba13Zn52O65", "method": "Quenched from the melt with the learned potential PET-MAD, which also gave the vibrations, and relaxed with its cell in r²SCAN (our DFT code). The gap with vibrations is from one snapshot, so its difference from the gap at rest is noisy. A gap is at Γ. It passes over one filled level for every 20 anions, and up to as many empty ones that are spread over fewer than ten atoms. The optical permittivity is from r²SCAN in VASP.", "check_against_measurements": {"summary": "Barriers for holes were compared with 18 photoemission values from three groups, mostly of simple oxides on GaN. A change of insulator within one group's values was 0.63 eV off, against 1.03 eV for predicting no change, but among the metal oxides alone it was hardly better than predicting no change. Barriers for electrons failed the same check (1.6 eV off, no better than no change), and oxynitrides, the interface's own dipole and the other properties are unchecked.", "properties": {"barrier for holes": {"bar": "missed, with an error in a change of 0.63 eV, where 0.5 was allowed and predicting no change gives 1.03", "least_change_taken_as_resolved": "0.65 eV"}}, "failed": {"barrier for electrons": "an error in a change of 1.63 eV, against a bar of 0.50 and 1.60 for predicting no change"}}, "known_limit": "Against 12 measured cases on GaN and SiC, ten of this method's conduction edges were within about 0.8 eV, as often high as low. MgO's was about 3 eV too low, and that of an oxide of Al and Ti 1.5 eV too high. So a change in the barrier for electrons between insulators was no better than predicting none.", "caveats": ["By our own rule, a cell is partly crystallised if its cations' strongest Bragg peak is over half a perfect crystal's. Glassy ones have 0.15 to 0.4 of it, and some lie between.", "The hybrid's gaps of these glasses can miss those of real films by about 2 eV either way. Silica's is 9.9 eV against a measured 8.9 (Afanas'ev and Stesmans, 2000), and MgO's barriers on GaN are 2.3 eV for holes and 0.1 for electrons, against a measured 1.2 and 2.8 (Supardan and colleagues, 2019)."], "quench_ps": 15.0, "partly_crystallised": false, "density_g_cm3": 5.452, "optical_permittivity_zz": 3.973, "gap_ev": {"r2scan": 1.808, "hse06": 2.933, "dielectric_dependent_pbe0": 3.672, "dielectric_dependent_pbe0_with_vibrations": 3.461}, "cations": {"Ba": {"anions_around": 6.538, "median_bond_angstrom": 2.81}, "Zn": {"anions_around": 3.865, "median_bond_angstrom": 1.968}}, "largest_force_left_ev_angstrom": 0.044, "structure_from_learned_potential": {"lattice_angstrom": [[12.439, 0.0, 0.0], [0.0, 12.439, 0.0], [0.0, 0.0, 12.439]], "sites_fractional": [["Zn", 0.6408, 0.4803, 0.2818], ["O", 0.5786, 0.5943, 0.3708], ["O", 0.4836, 0.8166, 0.9947], ["Ba", 0.9464, 0.7105, 0.8996], ["Zn", 0.436, 0.0866, 0.0545], ["Zn", 0.5851, 0.2542, 0.199], ["O", 0.2327, 0.1178, 0.7455], ["O", 0.9747, 0.8112, 0.3253], ["Zn", 0.9039, 0.359, 0.5645], ["O", 0.767, 0.5129, 0.8277], ["O", 0.7136, 0.969, 0.002], ["Zn", 0.7472, 0.6447, 0.1071], ["O", 0.9368, 0.2331, 0.3028], ["O", 0.0103, 0.4598, 0.9217], ["Zn", 0.2881, 0.0949, 0.8874], ["O", 0.8132, 0.9928, 0.2192], ["O", 0.7753, 0.9845, 0.6536], ["O", 0.1672, 0.3644, 0.3356], ["Zn", 0.187, 0.9546, 0.7304], ["Zn", 0.2447, 0.7328, 0.8274], ["O", 0.4479, 0.7787, 0.2489], ["O", 0.6253, 0.5752, 0.0511], ["Zn", 0.2891, 0.568, 0.459], ["O", 0.3033, 0.4088, 0.1155], ["Zn", 0.4474, 0.8999, 0.864], ["Zn", 0.6532, 0.0748, 0.68], ["O", 0.0394, 0.9402, 0.7625], ["Zn", 0.1794, 0.0598, 0.1369], ["O", 0.6724, 0.1865, 0.0915], ["O", 0.5222, 0.6259, 0.8289], ["Ba", 0.9451, 0.6214, 0.3251], ["O", 0.0178, 0.602, 0.7319], ["Zn", 0.8383, 0.8917, 0.1008], ["Zn", 0.6746, 0.4664, 0.9553], ["Zn", 0.6672, 0.7121, 0.4199], ["Zn", 0.3162, 0.2583, 0.1048], ["O", 0.8827, 0.5827, 0.1018], ["Zn", 0.7172, 0.8619, 0.7217], ["Ba", 0.1165, 0.2743, 0.9475], ["O", 0.3466, 0.2281, 0.9516], ["Zn", 0.6138, 0.8658, 0.0512], ["Ba", 0.1719, 0.8387, 0.299], ["Zn", 0.4261, 0.8496, 0.4012], ["O", 0.4379, 0.1799, 0.183], ["Zn", 0.8823, 0.3792, 0.8838], ["O", 0.1726, 0.2132, 0.1426], ["O", 0.2844, 0.2758, 0.5467], ["Zn", 0.2318, 0.6383, 0.0631], ["Ba", 0.6624, 0.3567, 0.6975], ["O", 0.6396, 0.5701, 0.6169], ["O", 0.8062, 0.7168, 0.4664], ["O", 0.3513, 0.7212, 0.4562], ["O", 0.4253, 0.2868, 0.7293], ["Zn", 0.784, 0.6236, 0.5857], ["O", 0.778, 0.2884, 0.5077], ["Ba", 0.4676, 0.7223, 0.6503], ["Zn", 0.2617, 0.2663, 0.7083], ["Zn", 0.4844, 0.2174, 0.8546], ["Zn", 0.262, 0.5166, 0.6644], ["Zn", 0.1494, 0.3457, 0.4917], ["Ba", 0.9377, 0.1294, 0.7029], ["Ba", 0.3722, 0.31, 0.3458], ["O", 0.2741, 0.9005, 0.6161], ["O", 0.9461, 0.8855, 0.9976], ["Zn", 0.4229, 0.0309, 0.2525], ["Zn", 0.9497, 0.9599, 0.3026], ["O", 0.2183, 0.4092, 0.7718], ["Zn", 0.5978, 0.833, 0.2557], ["Zn", 0.8949, 0.5074, 0.7282], ["O", 0.6511, 0.1602, 0.815], ["Zn", 0.2177, 0.8975, 0.9968], ["Zn", 0.0134, 0.9966, 0.9103], ["O", 0.931, 0.0241, 0.4524], ["O", 0.5568, 0.9694, 0.1873], ["O", 0.3402, 0.5256, 0.3159], ["Zn", 0.4129, 0.3582, 0.5931], ["Zn", 0.5126, 0.661, 0.9798], ["Ba", 0.9032, 0.1533, 0.1067], ["Zn", 0.0515, 0.5899, 0.579], ["O", 0.5821, 0.122, 0.557], ["O", 0.026, 0.264, 0.54], ["O", 0.331, 0.9883, 0.124], ["Zn", 0.8454, 0.4219, 0.1342], ["Zn", 0.5468, 0.5136, 0.5058], ["O", 0.1245, 0.5796, 0.1641], ["O", 0.9901, 0.3599, 0.1221], ["Ba", 0.72, 0.0144, 0.4259], ["O", 0.5766, 0.9156, 0.7691], ["Zn", 0.0268, 0.5061, 0.0707], ["O", 0.1, 0.7152, 0.5019], ["O", 0.7126, 0.7872, 0.1521], ["Zn", 0.6804, 0.2455, 0.9532], ["Zn", 0.1147, 0.5204, 0.8243], ["O", 0.9034, 0.5184, 0.562], ["O", 0.2321, 0.79, 0.099], ["Zn", 0.9762, 0.1649, 0.4327], ["O", 0.3714, 0.9899, 0.3864], ["Zn", 0.6658, 0.6207, 0.7768], ["O", 0.5319, 0.3598, 0.4917], ["O", 0.1714, 0.4972, 0.5354], ["Zn", 0.0706, 0.2914, 0.2399], ["O", 0.7756, 0.7245, 0.725], ["O", 0.8825, 0.345, 0.7313], ["Zn", 0.6287, 0.2426, 0.4701], ["Zn", 0.6305, 0.0213, 0.8865], ["Zn", 0.8012, 0.2976, 0.3471], ["O", 0.0774, 0.0074, 0.2321], ["O", 0.3987, 0.5165, 0.574], ["O", 0.2747, 0.6689, 0.6936], ["O", 0.3883, 0.6054, 0.0579], ["O", 0.4658, 0.0556, 0.908], ["O", 0.5294, 0.3993, 0.2205], ["O", 0.6674, 0.2044, 0.3236], ["Zn", 0.3825, 0.8283, 0.1177], ["Ba", 0.3886, 0.4502, 0.8978], ["O", 0.5743, 0.3528, 0.9027], ["Zn", 0.2108, 0.4722, 0.231], ["Ba", 0.3763, 0.0726, 0.5766], ["O", 0.7872, 0.3566, 0.0007], ["Ba", 0.9501, 0.8476, 0.5566], ["O", 0.9631, 0.1463, 0.9048], ["O", 0.1655, 0.0375, 0.9715], ["O", 0.2919, 0.8763, 0.8529], ["Zn", 0.2273, 0.7648, 0.5685], ["Zn", 0.6829, 0.0489, 0.1516], ["O", 0.7848, 0.4402, 0.2762], ["Zn", 0.4337, 0.6455, 0.319], ["O", 0.1722, 0.6355, 0.9159], ["Zn", 0.4302, 0.4936, 0.1527], ["O", 0.5872, 0.8423, 0.4149]]}, "structure_after_r2scan": {"lattice_angstrom": [[12.258, 0.121, 0.159], [0.121, 12.403, -0.002], [0.159, -0.002, 12.473]], "sites_fractional": [["Zn", 0.6405, 0.4723, 0.296], ["O", 0.5744, 0.5971, 0.3694], ["O", 0.486, 0.8196, 0.994], ["Ba", 0.9008, 0.7004, 0.904], ["Zn", 0.4856, 0.0693, 0.0754], ["Zn", 0.5948, 0.2358, 0.2005], ["O", 0.2561, 0.1137, 0.7546], ["O", 0.9627, 0.8016, 0.2617], ["Zn", 0.9082, 0.3651, 0.5685], ["O", 0.7689, 0.5243, 0.8255], ["O", 0.7096, 0.9291, 0.9747], ["Zn", 0.7533, 0.6557, 0.138], ["O", 0.9467, 0.2235, 0.3085], ["O", 0.0037, 0.4728, 0.9322], ["Zn", 0.2981, 0.0891, 0.9042], ["O", 0.8379, 0.9866, 0.1933], ["O", 0.7746, 0.9873, 0.672], ["O", 0.1697, 0.3625, 0.3407], ["Zn", 0.1986, 0.9595, 0.7303], ["Zn", 0.2481, 0.7225, 0.8257], ["O", 0.4099, 0.7882, 0.2498], ["O", 0.6664, 0.643, 0.0041], ["Zn", 0.2893, 0.5632, 0.4575], ["O", 0.3038, 0.4027, 0.1187], ["Zn", 0.4396, 0.8997, 0.867], ["Zn", 0.6453, 0.0766, 0.6758], ["O", 0.0431, 0.9637, 0.7477], ["Zn", 0.1867, 0.0512, 0.1324], ["O", 0.6518, 0.1532, 0.0714], ["O", 0.5079, 0.6309, 0.8172], ["Ba", 0.9416, 0.6174, 0.337], ["O", 0.0135, 0.6104, 0.7395], ["Zn", 0.9625, 0.8813, 0.1268], ["Zn", 0.6779, 0.4928, 0.9594], ["Zn", 0.6614, 0.7235, 0.4025], ["Zn", 0.324, 0.2493, 0.1019], ["O", 0.8824, 0.5837, 0.1161], ["Zn", 0.6996, 0.8645, 0.7262], ["Ba", 0.1174, 0.2767, 0.9553], ["O", 0.344, 0.2377, 0.9447], ["Zn", 0.6377, 0.8081, 0.0361], ["Ba", 0.1724, 0.8039, 0.2842], ["Zn", 0.3987, 0.8547, 0.4085], ["O", 0.4405, 0.1844, 0.1907], ["Zn", 0.8762, 0.3919, 0.8921], ["O", 0.1763, 0.2052, 0.1448], ["O", 0.2888, 0.2752, 0.5519], ["Zn", 0.2453, 0.6328, 0.0649], ["Ba", 0.6587, 0.3645, 0.7065], ["O", 0.6394, 0.5712, 0.616], ["O", 0.7994, 0.73, 0.4594], ["O", 0.3333, 0.7183, 0.4512], ["O", 0.435, 0.2957, 0.7312], ["Zn", 0.7775, 0.6336, 0.5765], ["O", 0.789, 0.2835, 0.5143], ["Ba", 0.4536, 0.7316, 0.6414], ["Zn", 0.267, 0.2639, 0.7151], ["Zn", 0.4774, 0.205, 0.8499], ["Zn", 0.2557, 0.5137, 0.6636], ["Zn", 0.1509, 0.3439, 0.497], ["Ba", 0.9215, 0.1418, 0.713], ["Ba", 0.3775, 0.3091, 0.3493], ["O", 0.2836, 0.8937, 0.6126], ["O", 0.0048, 0.8676, 0.9791], ["Zn", 0.4058, 0.0436, 0.2614], ["Zn", 0.9533, 0.9559, 0.3101], ["O", 0.211, 0.4054, 0.7684], ["Zn", 0.5547, 0.8474, 0.2535], ["Zn", 0.8949, 0.5119, 0.7246], ["O", 0.6365, 0.1614, 0.8134], ["Zn", 0.1706, 0.8775, 0.9803], ["Zn", 0.0208, 0.0082, 0.8993], ["O", 0.9253, 0.0148, 0.4488], ["O", 0.5652, 0.992, 0.2013], ["O", 0.3468, 0.5217, 0.3137], ["Zn", 0.4173, 0.3576, 0.5921], ["Zn", 0.501, 0.6633, 0.9664], ["Ba", 0.8921, 0.1658, 0.1121], ["Zn", 0.051, 0.6015, 0.5846], ["O", 0.5882, 0.1168, 0.5442], ["O", 0.0265, 0.2598, 0.5455], ["O", 0.3415, 0.9969, 0.1277], ["Zn", 0.8473, 0.4278, 0.1446], ["Zn", 0.547, 0.518, 0.5068], ["O", 0.1314, 0.5856, 0.1719], ["O", 0.9959, 0.3662, 0.1319], ["Ba", 0.7071, 0.0069, 0.3964], ["O", 0.5564, 0.9233, 0.7552], ["Zn", 0.0327, 0.5132, 0.0801], ["O", 0.08, 0.7274, 0.4968], ["O", 0.6769, 0.7736, 0.1887], ["Zn", 0.6592, 0.2656, 0.9721], ["Zn", 0.1109, 0.523, 0.8289], ["O", 0.9029, 0.5249, 0.5625], ["O", 0.2305, 0.7867, 0.085], ["Zn", 0.9702, 0.1597, 0.445], ["O", 0.3537, 0.9995, 0.3926], ["Zn", 0.6572, 0.6262, 0.7716], ["O", 0.5392, 0.3628, 0.4869], ["O", 0.1652, 0.4997, 0.5337], ["Zn", 0.0782, 0.2867, 0.244], ["O", 0.7707, 0.7305, 0.7206], ["O", 0.8832, 0.3521, 0.7397], ["Zn", 0.64, 0.2441, 0.472], ["Zn", 0.6276, 0.0207, 0.8853], ["Zn", 0.8143, 0.3008, 0.3535], ["O", 0.0739, 0.9773, 0.2052], ["O", 0.3958, 0.5156, 0.5726], ["O", 0.2545, 0.6684, 0.6841], ["O", 0.405, 0.5978, 0.0672], ["O", 0.4637, 0.0516, 0.9221], ["O", 0.5499, 0.3921, 0.2094], ["O", 0.6846, 0.2089, 0.3217], ["Zn", 0.3736, 0.843, 0.1044], ["Ba", 0.3794, 0.4496, 0.8984], ["O", 0.5819, 0.3813, 0.9105], ["Zn", 0.2124, 0.4697, 0.2353], ["Ba", 0.382, 0.0718, 0.5784], ["O", 0.7801, 0.3678, 0.0152], ["Ba", 0.9383, 0.8609, 0.5916], ["O", 0.9588, 0.1517, 0.9134], ["O", 0.1678, 0.0359, 0.9718], ["O", 0.2832, 0.8682, 0.8497], ["Zn", 0.2123, 0.7694, 0.5631], ["Zn", 0.7054, 0.9982, 0.1187], ["O", 0.7918, 0.4451, 0.2918], ["Zn", 0.4302, 0.6505, 0.3129], ["O", 0.2106, 0.6062, 0.9144], ["Zn", 0.4352, 0.4781, 0.1551], ["O", 0.5619, 0.8437, 0.4178]]}, "run_times": ["r²SCAN and HSE06 on the channel's crystal in our DFT code (8 atoms): 8 s on 16 vCPUs (Intel Xeon).", "melt, quench and vibrations of the glass with PET-MAD, 6 runs (130 atoms): 1,523 to 2,144 s each on 4 vCPUs (AMD EPYC, Intel Xeon).", "r²SCAN relaxation of the glass in our DFT code, 6 runs (130 atoms): 283 to 1,526 s each on 16 vCPUs (Intel Xeon).", "levels of the glass in our DFT code, once with HSE06 and twice with dielectric-dependent PBE0, 6 runs (130 atoms): 725 to 3,055 s each on 16 vCPUs (Intel Xeon).", "melt and quench of the insulator on the channel with PET-MAD, 10 runs (300 atoms): 898 to 1,646 s each on 16 vCPUs (AMD EPYC, Intel Xeon).", "r²SCAN relaxation of the stack in our DFT code, 10 runs (396 atoms): 366 to 791 s each on 16 vCPUs (AMD EPYC, Intel Xeon)."]}